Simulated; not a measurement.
{"formula": "PmSmO2Cl2", "space_group": "P4mm", "property": "band gap", "method": {"name": "HSE06, without phonons or spin–orbit coupling", "program": "our DFT code"}, "notes": ["Real 4f levels can lie within the gap, and absorb light below it.", "The remaining notes are on the crystal's structure and ground state.", "Pm and Sm are calculated as trivalent, with their 4f electrons held in the core, so those moments and levels are left out. Their PAW files are pslibrary's, regenerated with an added f projector that was set by agreement with VASP.", "Sm's empty 4f level may really lie below the conduction band, and narrow the gap."], "structure": {"cell": {"a": 4, "c": 6.759}, "sites": [["Pm", "1a", 0, 0, 0], ["Sm", "1b", 0.5, 0.5, 0.3448], ["O", "2c", 0.5, 0, 0.1745], ["Cl", "1a", 0, 0, 0.5442], ["Cl", "1b", 0.5, 0.5, 0.8011]], "relaxed_in": "r²SCAN", "starting_structure": "a calculated one from the Open Quantum Materials Database"}, "values": {"band_gap_eV": 6.16, "gap_type": "direct", "valence_top_at": "Γ", "conduction_bottom_at": "Γ", "least_direct_gap_eV": 6.16}, "ground_state": {"method": "r²SCAN", "program": "our DFT code", "energy_above_hull_meV_per_atom": 0, "band_gap_eV": 5.3, "magnetic_order_without_4f_moments": "none"}, "notes_on_the_results": {"on_the_method": {"known_error": "In our tests on 19 crystals other than halides to which it gave over 6 eV, HSE06 missed the measured gap, mostly an edge of absorption, by 0.65 eV on average, and was usually too narrow."}}, "run_times": {"this_property": ["Our DFT code, HSE06 single point with band energies (6 atoms, 75 k-points, bands at 6 k-points): 46 s on 16 vCPUs (Intel Xeon)."]}}